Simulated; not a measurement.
{"formula": "BaDy2CuO5", "space_group": "Pnma", "property": "the electronic and static permittivities, Born charges and optical vibrations at Γ", "method": {"name": "the dielectric response, starting from the crystal as relaxed in RPBE", "program": "our DFT code", "run_in": "RPBE", "as_run": ["Our DFT code calculated the response to a field and the vibrations at Γ by perturbation theory in RPBE, for the relaxed crystal, in its magnetic order and averaged over that order's domains."], "by_quantity": ["birefringence: RPBE, of the electrons alone, at long wavelengths; in size", "refractive index: RPBE, of the electrons alone, at long wavelengths"], "in_general": "Perturbation theory gives the electronic permittivity and, except in most magnets, the Born charges. Where it can't take the ground state's functional, another stands in. Harmonic vibrations give the ions' part. Against measurements, r²SCAN's electronic permittivity was typically 5% off (HSE06's 2%), at worst 31% high or 66% low, and the top frequency 3%. Across 120 crystals, r²SCAN's static permittivity was typically 4% off below 20, and 21% above. Our DFT code gives the electrons' response and force constants. A repeat uses VASP. Our own scripts take slopes where runs give only forces or Berry phases, impose symmetry and sum rules, find the modes, and apply Gonze and Lee's formulas.", "caveats": ["In our tests r²SCAN's ε∞ was 7% above measurement in GaAs, but 29% in Cu₂O, whose band edge has d states.", "Our PAW files hold the 4f electrons of Dy in the core, as those of a trivalent ion, so its 4f moments and levels are left out unless a method treats that shell by name."]}, "notes": ["Our DFT code calculated the response to a field and the vibrations at Γ by perturbation theory in RPBE, for the relaxed crystal, in its magnetic order and averaged over that order's domains."], "caution": "Some of these results are doubtful; see the notes after them.", "structure": {"cell": {"a": 12.35, "b": 5.752, "c": 7.347}, "sites": [["Ba", "4c", 0.095, 0.25, 0.0657], ["Dy", "4c", 0.2142, 0.25, 0.6104], ["Dy", "4c", 0.4267, 0.25, 0.8955], ["Cu", "4c", 0.3382, 0.25, 0.2771], ["O", "4c", 0.4024, 0.25, 0.5851], ["O", "8d", 0.0696, 0.5054, 0.6576], ["O", "8d", 0.2286, 0.0039, 0.3533]], "relaxed_in": "RPBE", "starting_structure": "a measured one from the Crystallography Open Database"}, "values": {"electronic_permittivity": 6.19, "static_permittivity": 25.3, "refractive_index": 2.487, "birefringence": 0.476, "lowest_optical_vibration_at_Γ_in_cm⁻¹": 51, "highest_vibration_at_Γ_without_the_longitudinal_shift_in_cm⁻¹": 555, "highest_vibration_at_Γ_with_the_longitudinal_shift_in_cm⁻¹": 557}, "notes_on_the_results": {"notes": ["Electronic permittivity ε∞, with the ions held: 6.68 along a, 7.09 along b and 4.78 along c, with a mean of 6.19. Well below the gap and above the vibrations, the mean gives a refractive index of 2.487, and the birefringence is 0.476. In RPBE, whose gaps are usually too narrow, the least direct gap is only 0.89 eV, so the index and the figures that follow from it may be too large. In our tests r²SCAN's ε∞ was 7% above measurement in GaAs, but 29% in Cu₂O, whose band edge has d states.", "Born charges in e, as means over directions, with their range over an element's sites: Ba +2.83, Dy +3.67 to +4.20, Cu +1.52, O −2.65 to −2.39.", "Static permittivity, with the ions free and the cell held: 23.3 along a, 26.8 along b and 25.7 along c, with a mean of 25.3. Of the 19.1 that the ions add to the mean, 2.58 comes from the vibration at 74 cm⁻¹ (kinetic energy 75% Ba and 14% Dy), 2.55 from that at 235 cm⁻¹ (53% O, 34% Dy and 12% Cu) and 2.35 from that at 172 cm⁻¹ (63% O, 20% Dy and 17% Cu). The polar vibrations' mean frequency, weighted by what each adds and taken over inverse squares, is 122 cm⁻¹.", "Optical vibrations at Γ, without the longitudinal shift, run from 51 to 555 cm⁻¹, and number 105. The lowest one's kinetic energy is 74% Ba and 21% Dy, and the highest one's 100% O. With the field that a long polar wave brings, the highest frequency in any direction is 557 cm⁻¹."], "on_the_method": {"caveats": ["In RPBE, whose gaps are usually too narrow, the least direct gap is only 0.89 eV, so the index and the figures that follow from it may be too large."]}}, "run_times": {"this_calculation": ["Our DFT code, RPBE DFPT Γ-point phonons, permittivity and Born charges with their ground state (72 atoms, 32 k-points, 144-point k-mesh for the field's response in a reduced basis, spin-polarised): 11 h on 32 vCPUs (AMD EPYC)."]}}